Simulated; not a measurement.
{"fragment": "CH3CCH", "formula": "C3H4", "face": "δ-Ni₂Si(100)", "about": "Part of a network of reactions for the thermal atomic layer deposition of Ni2Si on itself. The slab was cut from the crystal at rev-vdW-DF2's lattice (a = 5.016, b = 3.715, c = 7.040 Å), and is 6.9 Å thick, with its lowest 44% of atoms held and Ni outermost. In rev-vdW-DF2 it had the lowest surface energy, by only 1 to 3%, of 57 endings of 9 low-index faces that aren't polar, each in its smallest cell, at chemical potentials midway between those of the film's equilibria with its two neighbouring solids. In rev-vdW-DF2's tests of this slab with Cl, CO and an adatom, a finer k-mesh than the energies' moved an energy of adsorption by up to 0.007 eV (0.5%), a wider cell (where the site was the same) by 0.009 eV (0.7%), and more held layers by 0.07 eV (5.0%), where the percentages are of those energies' mean size. The film is taken to be this form of the crystal, though it may grow in another, or be amorphous.", "method": "Plane-wave PAW DFT. rev-vdW-DF2 made the structures and vibrations, from starts that learned potentials proposed, and r²SCAN+rVV10, optB88-vdW and RPBE are single points on those structures. optB88-vdW is close kin to rev-vdW-DF2, so their agreement shows little, and RPBE has no dispersion, so it binds large fragments too weakly. A star marks what is adsorbed. Each fragment is alone in its cell on a clean face, where a film that grows is crowded and rough. Energies are electronic, with no zero-point energy unless they say so. The slab is Ni48Si24, with its lowest 32 atoms held, in a cell of 1.05 nm² by 22.5 Å, with a dipole correction. Its k-mesh is 2×2 shifted for structures and 3×3 for energies, which are extrapolated from a Gaussian smearing of 0.2 eV. Each energy had a search for lower electronic states. rev-vdW-DF2's also tested for a magnet, and the other methods have spin only where it found one. Free molecules and solids were relaxed in rev-vdW-DF2 too, in cells and meshes of their own, and each method has one cutoff for them and the slab. Atoms count as bonded within 1.22 times the sum of their covalent radii plus 0.1 Å, and hollows of different stacking aren't told apart. Wavenumbers are with the slab held still, so by the reduced mass the stretch of a bond to one of its atoms is too low, by up to about half where that atom is much the lighter.", "search": "The learned potential PET-MAD relaxed 112 starts, which were made by docking it at random sites. It then tried 64 changes to the lowest. Another learned potential relaxed 144 more starts. DFT relaxed 5 of the proposed structures.", "known_errors": ["Against 9 binding energies of H, O and small molecules on Ru, Rh and Ir, derived from measurements, the mean absolute error was 0.33 eV (29% of the mean size) in rev-vdW-DF2, 0.49 (43%) in r²SCAN+rVV10, 0.33 (29%) in optB88-vdW and 0.29 (25%) in RPBE. In rev-vdW-DF2, all of them were too strong. RPBE's error is mostly that of NH₃ and two alkanes, which it binds too weakly or not at all. In rev-vdW-DF2, 7 differences between them of over 0.2 eV (0.61 on average) were 25% off, and 100% had the right sign. So rev-vdW-DF2 missed our pass mark (0.2 eV and 25%, with differences under 50% off and 85% right in sign). Trends between faces are barely tested. No measured case had a halogen, a precursor or a large ligand, or was on Mo or a compound.", "A random 75 early fragments were searched again, about three times as hard and from another seed. In rev-vdW-DF2 that found a state over 0.1 eV lower (3% of a mean formation energy) in 6 of them, by at most 0.8 eV. The larger ones among them had had about 50 to 65 starts on PET-MAD, where later ones have 112."], "adsorption_energy_eV": {"reaction": "CH3CCH(g) → CH3CCH*", "rev-vdW-DF2": -1.98, "r²SCAN+rVV10": -2.25, "optB88-vdW": -1.88, "RPBE": -1.13, "range": "1.12 eV, 62% of their mean size (0.37 eV without RPBE)", "signs": "agree"}, "formation_energy_eV": {"reaction": "3 CH4(g) → CH3CCH* + 4 H2(g)", "rev-vdW-DF2": 2.85, "r²SCAN+rVV10": 3.06, "optB88-vdW": 2.89, "RPBE": 3.84, "range": "0.99 eV, 31% of their mean size (0.21 eV without RPBE)", "signs": "agree"}, "desorption": {"about": "Whole, by detailed balance with an ideal gas, assuming that every collision sticks with no barrier, on 15 sites a nm². It may react sooner. The adsorbate's atoms vibrate harmonically on a rigid slab, with imaginary modes and those under 50 cm⁻¹ raised to that, which understates the entropy of what is loosely bound.", "°C": [200, 300, 400], "rev-vdW-DF2_zero_point_change_on_adsorbing_eV": 0.06, "free_energy_of_adsorption_at_10_Pa_eV": {"rev-vdW-DF2": [-0.69, -0.42, -0.16], "r²SCAN+rVV10": [-0.95, -0.69, -0.43], "optB88-vdW": [-0.59, -0.32, -0.06], "RPBE": [0.17, 0.43, 0.69]}, "log10_rate_constant_per_s": {"rev-vdW-DF2": [-3.2, 0.3, 2.8], "r²SCAN+rVV10": [-6.0, -2.0, 0.8], "optB88-vdW": [-2.1, 1.2, 3.5], "RPBE": [5.9, 7.9, 9.2], "range": [11.9, 9.9, 8.4], "range_without_RPBE": [3.9, 3.2, 2.7]}}, "in_rev-vdW-DF2": {"bonded": "C to 2 Ni and 1 Si (×2)", "bonds_to_the_slab_Å": {"C1–Si(s)": [1.99], "C1–Ni(s)": [2.03, 2.04], "C3–Si(s)": [2.02], "C3–Ni(s)": [2.06, 2.06]}, "own_bonds_Å": {"C1–H2": 1.1, "C1–C3": 1.41, "C3–C4": 1.51, "C4–H5": 1.1, "C4–H6": 1.1, "C4–H7": 1.1}, "bader_charge_e": -1.25, "bader_charges_e": {"C1": -0.75, "H2": 0.07, "C3": -0.67, "C4": 0.04, "H5": 0.02, "H6": 0.02, "H7": 0.01}, "work_function_eV": {"clean": 4.95, "with_it": 4.49}, "d_band_centre_of_the_bonded_atoms_when_clean_eV": -1.48, "largest_move_of_a_slab_atom_Å": 0.23, "wavenumbers_cm-1": "46 117 174 293 344 376 417 598 800 911 985 988 1107 1285 1345 1418 1427 2924 2991 2999 3006", "poses_and_their_eV_above_it_on_the_structures_mesh": [["C to 2 Ni and 1 Si (×2)", 0.0], ["C to 3 Ni; C to 2 Ni and 1 Si", 0.04], ["C to 2 Ni; C to 1 Ni and 1 Si", 0.08], ["C to 2 Ni (×2)", 0.2], ["C to 2 Ni and 1 Si; C to 3 Ni and 1 Si; C to 1 Ni", 0.31]], "structure_Å": "C1 0.00 0.00 1.02; H2 -0.25 0.60 1.91; C3 1.04 -0.95 1.06; C4 1.86 -1.20 2.31; H5 1.24 -1.68 3.08; H6 2.24 -0.24 2.71; H7 2.72 -1.85 2.10; Si(s) -1.05 0.56 -0.57; Ni(s) 1.26 0.32 -0.55; Ni(s) -0.65 -1.72 0.18; Si(s) 1.63 -1.97 -0.57"}, "run_times": ["a search for a fragment's poses with the learned potential PET-MAD (79 atoms): 349 s on 16 vCPUs (Intel Xeon).", "relaxations with a learned potential, and not DFT (79 atoms): 30 s on one shared H100.", "rev-vdW-DF2 relaxation of a slab, 6 runs (72 to 79 atoms): 23 to 439 s each on 16 vCPUs (AMD EPYC, Intel Xeon).", "rev-vdW-DF2 single point on a slab, with a search for lower electronic states, 4 runs (72 to 79 atoms): 21 to 642 s each on 16 vCPUs (AMD EPYC, Intel Xeon).", "r²SCAN+rVV10 single point on a slab, with a search for lower electronic states, 2 runs (72 to 79 atoms): 89 to 192 s each on 16 vCPUs (AMD EPYC, Intel Xeon).", "optB88-vdW single point on a slab, with a search for lower electronic states, 2 runs (72 to 79 atoms): 32 to 99 s each on 16 vCPUs (AMD EPYC, Intel Xeon).", "RPBE single point on a slab, with a search for lower electronic states, 2 runs (72 to 79 atoms): 26 to 56 s each on 16 vCPUs (AMD EPYC, Intel Xeon).", "rev-vdW-DF2 force constants of an adsorbate by finite differences in the DFT code, 2 runs (79 atoms): 394 to 402 s each on 16 vCPUs (Intel Xeon)."]}